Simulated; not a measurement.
{"formula": "Co4ZnGa3", "space_group": "P4/mmm", "property": "relaxed structure and formation energy", "method": {"name": "r²SCAN", "program": "dft", "known_error": "On magnetic metals in our tests, it missed measured formation enthalpies by 0.08 eV per atom and volumes by 2% on average. Its competing phases and elements may have used any of our builds. Put on one zero, their energies agreed within 0.13 meV per atom in nine of ten, but about one magnetic run in fifty ended in another state."}, "notes": ["A learned potential took the relaxation's first steps, and DFT finished it. No distortion of lower symmetry was looked for, except any that an order of spins or orbitals brings, so the crystal may be unstable against one.", "The hull is built from a list of measured and predicted phases of these elements, in the same method. Most of those were relaxed by a learned potential and then loosely by DFT, which in a few left the potential's cell as it was.", "In our tests the cohesive energies of 22 transition metals missed by 0.4 eV per atom on average, and a compound carries its elements' errors in proportion.", "The states at the Fermi level are averaged over about 0.1 eV.", "A label such as Co1 counts that element's sites, in the structure's order.", "The formation energy is relative to ferromagnetic fcc Co (lower in r²SCAN than its usual form), hcp Zn and α-Ga.", "r²SCAN puts the magnetic metals Cr, Fe and Co too low in energy beside many of their compounds, so one that has been made can seem unstable, most of all where that element is among its competing phases. In our tests, the formation energies of CoSb, Co₂P, Zr₂Co, HfCo₂, FeGe, FeSi and Cr₃Si lay about 0.1 to 0.2 eV per atom above measured ones, but those of Pt's alloys with Cr or Fe (CrPt₃, FePt, FePt₃ and Fe₃Pt) lay about as far below.", "r²SCAN can give a metal moments that are too large, or that the real one lacks, and can choose the wrong order."], "caution": "Some of these results are doubtful; see the notes after them.", "structure": {"cell": {"a": 2.883, "c": 11.263}, "sites": [["Co", "2g", 0, 0, 0.1284], ["Co", "2g", 0, 0, 0.3759], ["Zn", "1c", 0.5, 0.5, 0], ["Ga", "1d", 0.5, 0.5, 0.5], ["Ga", "2h", 0.5, 0.5, 0.2478]], "relaxed_in": "r²SCAN", "before_relaxation": {"source": "a calculated one from the Alexandria database", "space_group": "P4/mmm", "cell": {"a": 2.88, "c": 11.499}, "sites": [["Co", "2g", 0, 0, 0.129], ["Co", "2g", 0, 0, 0.3758], ["Zn", "1c", 0.5, 0.5, 0], ["Ga", "1d", 0.5, 0.5, 0.5], ["Ga", "2h", 0.5, 0.5, 0.2472]]}}, "values": {"formation_energy_eV_per_atom": -0.132, "energy_above_hull_meV_per_atom": 24, "cohesive_energy_eV_per_atom": 3.74, "band_gap_eV": 0.0, "states_at_fermi_level_per_eV_per_atom": 0.31, "unenhanced_sommerfeld_coefficient_mJ_per_K2_per_mol_of_atoms": 0.72, "density_g_per_cm3": 9.05, "volume_Å3_per_atom": 11.7, "magnetic_order": "antiferromagnetic", "kind_of_order_is_decided_in_this_method": true, "net_moment_μB_per_formula_unit": 0.0, "dimensions_of_bonding": 3, "is_polar": false, "nearest_neighbours_Å": {"Co–Ga": 2.44, "Co–Zn": 2.5}, "neighbours": {"Co1": "4 Ga at 2.44 Å, 4 Zn at 2.50 Å and 6 Co (1 at 2.79, 4 at 2.88 and 1 at 2.89 Å)", "Co2": "8 Ga (4 at 2.47 and 4 at 2.50 Å) and 6 Co (1 at 2.79, 1 at 2.80 and 4 at 2.88 Å)", "Zn": "8 Co at 2.50 Å, 2 Ga at 2.79 Å and 4 Zn at 2.88 Å", "Ga1": "8 Co at 2.47 Å and 6 Ga (2 at 2.84 and 4 at 2.88 Å)", "Ga2": "8 Co (4 at 2.44 and 4 at 2.50 Å), 1 Zn at 2.79 Å and 5 Ga (1 at 2.84 and 4 at 2.88 Å)"}, "lowest_mixture_of_other_formulas": [{"formula": "CoGa", "space_group": "Pm-3m", "share_of_atoms": 0.75, "formation_energy_eV_per_atom": -0.189, "structure_is_from": "the Materials Project"}, {"formula": "Co2Zn3", "space_group": "P4_132", "share_of_atoms": 0.208, "formation_energy_eV_per_atom": -0.069, "structure_is_from": "our own calculations"}, {"formula": "Co", "share_of_atoms": 0.042}], "energy_above_that_mixture_meV_per_atom": 24}, "notes_on_the_results": {"notes": ["Another structure of this formula, one built by analogy with a form of Ti₃Co₄Zn, in space group R-3m, lies 2 meV per atom below the crystal, which counts as a tie, and has nearly the same volume.", "The relaxed crystal is itself among the listed phases, one from Alexandria.", "In its magnetic order, a distortion strains the crystal by up to 2.2%, which is averaged out in the structure that is given."]}, "run_times": {"relaxation_and_ground_state": ["The learned potential PET-OMat, first guess at the structure, which DFT may not use (8 atoms): 17 s on 4 vCPUs (Intel Xeon).", "r²SCAN single point, 33 runs: from 4 s (8 atoms, 324 k-points, light settings) to 74 s (16 atoms, 432 k-points, spin-polarised) on 4 vCPUs, summing to 13 min.", "r²SCAN single point (16 atoms, 196 k-points, spin-polarised, light settings): 3 s on one H100 GPU.", "r²SCAN single point (8 atoms, 864 k-points, spin-polarised): 9 s on 16 vCPUs (AMD EPYC).", "r²SCAN relaxation, 4 runs (spin-polarised, 6 steps): from 22 s (8 atoms, 392 k-points) to 68 s (16 atoms, 200 k-points) on 4 vCPUs (Intel Xeon), summing to 2.8 min.", "r²SCAN single point (8 atoms, 98 k-points, spin-polarised): 65 s on 4 vCPUs (AMD EPYC 9R45).", "r²SCAN single point with band energies (16 atoms, 432 k-points, bands at 228 k-points, spin-polarised): 1.8 min on 4 vCPUs (Intel Xeon 6975P-C).", "Together these used 77 vCPU-minutes and 3 s of an H100."]}}